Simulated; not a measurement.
{"formula": "Ru2OBr8", "space_group": "C2/m", "property": "band gap", "method": {"name": "HSE06, without phonons or spin–orbit coupling, but for the values that name the coupling", "program": "dft", "known_error": "In our tests on 13 compounds of Ru, Rh or Os without moments, to which it gave under 2.3 eV, HSE06's gap was always wider than the measured one, by 0.35 eV on average."}, "notes": ["HSE06's band edges were sought on its k-mesh, at points where the ground state's bands lie at or near their edges, and where its own levels pointed to a narrower gap. So a place that symmetry doesn't fix is usually taken from those bands, and is only rough.", "Coordinates of k are in the reciprocal axes of the conventional cell."], "structure": {"cell": {"a": 16.621, "b": 9.775, "c": 3.738, "beta": 101.8}, "sites": [["Ru", "4i", 0.1099, 0, 0.0821], ["O", "2a", 0, 0, 0], ["Br", "4i", 0.259, 0, 0.2338], ["Br", "4i", 0.4306, 0, 0.0128], ["Br", "8j", 0.1149, 0.1752, 0.5876]], "relaxed_in": "r²SCAN+rVV10", "starting_structure": "a calculated one from the Alexandria database"}, "values": {"band_gap_eV": 0.8, "gap_type": "indirect", "valence_top_at": "zone-boundary point k = (1, 0, 0)", "conduction_bottom_at": "near k = (0.06, 0.06, 0.4)", "least_direct_gap_eV": 0.9, "least_direct_gap_at": "near k = (1, 0.21, 0)", "band_gap_with_spin_orbit_eV": 0.75}, "ground_state": {"method": "r²SCAN+rVV10", "program": "dft", "energy_above_hull_meV_per_atom": 34, "band_gap_eV": 0.46, "magnetic_order": "none"}, "notes_on_the_results": {"notes": ["The gap with spin–orbit coupling is HSE06's, less the 0.05 eV that the coupling takes from the gap in r²SCAN on this structure."]}, "run_times": {"this_property": ["HSE06 single point with band energies (11 atoms, 63 k-points, bands at 12 k-points): 57 s on 16 vCPUs (Intel Xeon).", "HSE06 single point (11 atoms, 63 k-points): 24 s on 16 vCPUs (Intel Xeon).", "r²SCAN single point, 2 runs (11 atoms): 5 s (40 k-points) and 16 s (144 k-points) on 4 vCPUs (Intel Xeon).", "r²SCAN single point with band energies, 2 runs (11 atoms, 80 k-points): 4 s (bands at 68 k-points) and 9 s (bands at 147 k-points) on 16 vCPUs.", "r²SCAN single point with band energies (11 atoms, 80 k-points, bands at 8 k-points): 13 s on 4 vCPUs (Intel Xeon).", "r²SCAN+SOC single point with band energies (11 atoms, 63 k-points, with a search for the band edges over many further k-points): 6 s on 16 vCPUs (AMD EPYC).", "Together these used 29 vCPU-minutes.", "Of these, the runs added for a study of the band edges with spin–orbit coupling (methods run: r²SCAN, r²SCAN+SOC) used 7.3 vCPU-minutes.", "A calculation may also rest on runs that weren't added for it."]}}